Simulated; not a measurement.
{"formula": "RbAc2AlS5", "space_group": "I4/mcm", "property": "relaxed structure and formation energy", "method": {"name": "r²SCAN+rVV10", "program": "dft", "known_error": "On compounds with a large volume per atom in our tests, it missed measured formation enthalpies by 0.06 eV per atom and volumes by 1.7% on average."}, "notes": ["A learned potential took the relaxation's first steps, and DFT finished it. No distortion of lower symmetry was looked for, except any that an order of spins or orbitals brings, so the crystal may be unstable against one.", "The values with spin–orbit coupling rest on a further run, with no atom moved. All the others leave it out.", "The hull is built from a list of measured and predicted phases of these elements, in the same method. Most of those were relaxed by a learned potential and then loosely by DFT, which in a few left the potential's cell as it was.", "A label such as S1 counts that element's sites, in the structure's order.", "The formation energy is relative to bcc Rb, fcc Al, fcc Ac and orthorhombic S₈.", "Our list of phases has no other structure of this formula, so none was compared.", "Actinium has no stable isotope, so this crystal is radioactive.", "The gap in r²SCAN+rVV10 is typically 20 to 30% too narrow, by our tests."], "structure": {"cell": {"a": 8.316, "c": 13.592}, "sites": [["Rb", "4a", 0, 0, 0.25], ["Al", "4b", 0, 0.5, 0.25], ["Ac", "8h", 0.1677, 0.6677, 0], ["S", "4c", 0, 0, 0], ["S", "16l", 0.1404, 0.6404, 0.3603]], "relaxed_in": "r²SCAN+rVV10", "before_relaxation": {"source": "a calculated one from the Alexandria database", "space_group": "I4/mcm", "cell": {"a": 8.383, "c": 13.686}, "sites": [["Rb", "4a", 0, 0, 0.25], ["Al", "4b", 0, 0.5, 0.25], ["Ac", "8h", 0.1684, 0.6684, 0], ["S", "4c", 0, 0, 0], ["S", "16l", 0.1389, 0.6389, 0.3619]]}}, "values": {"formation_energy_eV_per_atom": -2.095, "energy_above_hull_meV_per_atom": 11, "cohesive_energy_eV_per_atom": 5.17, "band_gap_eV": 2.21, "gap_is_direct": true, "least_direct_gap_eV": 2.21, "density_g_per_cm3": 5.14, "volume_Å3_per_atom": 26.11, "magnetic_order": "none", "formation_energy_with_spin_orbit_eV_per_atom": -2.091, "band_gap_with_spin_orbit_eV": 2.22, "least_direct_gap_with_spin_orbit_eV": 2.22, "dimensions_of_bonding": 3, "is_polar": false, "nearest_neighbours_Å": {"Al–S": 2.23, "Ac–S": 2.95, "Rb–S": 3.4}, "neighbours": {"Rb": "10 S (2 at 3.40 and 8 at 3.54 Å)", "Al": "4 S at 2.23 Å [AlS₄ tetrahedron, angles 95 to 117°]", "Ac": "8 S (2 at 2.95, 2 at 3.10 and 4 at 3.20 Å), 2 Al at 3.93 Å and 1 Ac at 3.94 Å", "S1": "4 Ac at 3.10 Å and 2 Rb at 3.40 Å", "S2": "1 Al at 2.23 Å, 3 Ac (1 at 2.95 and 2 at 3.20 Å) and 2 Rb at 3.54 Å"}, "lowest_mixture_of_other_formulas": [{"formula": "Ac2S3", "space_group": "Pnma", "share_of_atoms": 0.556, "formation_energy_eV_per_atom": -2.557, "structure_is_by_analogy": true}, {"formula": "RbAlS2", "space_group": "C2/c", "share_of_atoms": 0.444, "formation_energy_eV_per_atom": -1.541, "structure_is_from": "Alexandria"}], "energy_above_that_mixture_meV_per_atom": 11}, "notes_on_the_results": {"notes": ["Through its 4 S, Al shares edges with 4 Ac, and corners with 4 Ac. Through its 8 S, Ac shares faces with 5 Ac, edges with 2 Al, and corners with 2 Al and 2 Ac. That count leaves out Rb.", "No moments survive from a start with parallel spins.", "The band gap is direct, at the zone-boundary point k = (0, 0, 1). Here k is in the reciprocal axes of the conventional cell."]}, "run_times": {"relaxation_and_ground_state": ["The learned potential PET-MAD, first guess at the structure, which DFT may not use (18 atoms): 10 s on 4 vCPUs (Intel Xeon).", "r²SCAN+rVV10 single point, 2 runs (18 atoms): 51 s (16 k-points) and 1.7 min (3×3×3 k-mesh, spin-polarised) on 4 vCPUs (Intel Xeon).", "r²SCAN+rVV10 single point (18 atoms, 5×5×5 k-mesh): 18 s on 16 vCPUs (Intel Xeon).", "r²SCAN+rVV10 relaxation (18 atoms, 3×3×3 k-mesh, 6 steps): 59 s on 16 vCPUs (Intel Xeon).", "r²SCAN+rVV10 single point with band energies (18 atoms, 3×3×3 k-mesh, bands at 37 k-points): 21 s on 16 vCPUs (Intel Xeon).", "r²SCAN+rVV10 single point with band energies, 2 runs (18 atoms, 3×3×3 k-mesh): 50 s (bands at 6 k-points) and 64 s (bands at 11 k-points) on 4 vCPUs (Intel Xeon).", "r²SCAN+rVV10+SOC single point with band energies (18 atoms, 16 k-points, bands at 9 k-points): 90 s on 16 vCPUs (Intel Xeon).", "Together these used 69 vCPU-minutes."]}}